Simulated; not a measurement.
{"property": "capture of carriers at a defect's level", "host": "4H-SiC", "formula": "SiC", "space_group": "P6_3mc", "defect": "Be on a site of Si next to an interstitial O", "symbol": "Be_Si–O_i", "level": "(0/-1)", "lies_on": "the hexagonal site of Si", "method": "Every value is calculated by DFT, and not measured, in our plane-wave PAW DFT code. Each is under its method's name: the screened hybrid HSE06; DD-r²SCAN, which is r²SCAN with a share of 1/ε∞ = 0.151 of unscreened exact exchange; the middle-range hybrid HISS; or plain r²SCAN, whose gap is too narrow. The cell has 160 sites, on r²SCAN's lattice, with a shifted 2×2×2 k-mesh and smooth cutoffs centred on 510 eV (HSE06 and HISS) and 540 eV (DD-r²SCAN and r²SCAN). Each charge's start came from a search of many sites, shapes and spins in r²SCAN and HSE06, on an earlier build. HSE06 relaxed those starts. To find two states that a downhill path joins, one charge's structure is then given the other charge and relaxed. Each method relaxed both states at those spins, and followed each along the line through the minima, with closed shells kept unpolarised. Lower electronic states were searched for at both minima's structures, and not at the other points. The points take a looser SCF tolerance than the default, which moved a test's energy by under 0.2 meV. Where the carrier leaves its orbital on the defect, the difference of the two curves is extended as a straight line. Levels have Kumagai and Oba's correction (Phys. Rev. B 89, 195205), and count from that method's own band edges. The ions beyond the cell are added, as a second vibration that a point charge displaces, to the relaxation energies, Huang–Rhys factors, light, barriers and cross-sections. Cross-sections follow Alkauskas, Yan and Van de Walle (Phys. Rev. B 90, 075202), on each method's anharmonic curves. All take HSE06's electron–phonon coupling with the bands within 26 meV of the edge, uncorrected for the cell's charge, and a point charge's Sommerfeld factor at HSE06's harmonic mean mass. That analysis is by our own code. There is no spin–orbit coupling, dispersion term, vibrational entropy or narrowing of the gap by vibrations.", "lab_check": {"result": "This kind missed most of the marks that were set before it was compared with measurements. Only its levels passed. The figures are HSE06's, mostly for Si, Ge and GaN, and no gate oxide or silicon nitride was checked.", "levels": "Passed in HSE06 and DD-r²SCAN, and missed in the other two. 55 of 57 were found, and missed by 0.13 eV on average (10% of the gap), and by up to 0.67. DD-r²SCAN's missed by 0.13, HISS's by 0.18 and r²SCAN's by 0.28. Differences within a host missed by 0.14 eV, which is 90% of their mean size, though those over 0.2 eV had the right sign in 93% of pairs. The only three in oxides (Ga₂O₃ and ZnO) were all about 0.4 eV too shallow (34 to 71% of their depth). HSE06's gaps of GaN and AlN are 8% too narrow, and the other hybrids' 5 to 16% too wide. Oxides' gaps may be further off.", "relaxation_energies": "Missed. 20 were too large by 0.17 eV on average (53% of the measured mean), as an offset and not a factor, and the other hybrids' were larger still. In GaN about 0.07 eV of that comes from how the measured ones are defined. Changes within a host were good to 28%, and those over 0.1 eV had the right sign in 96% of pairs. Ten phonon energies were 37% too low, largely as they leave out the ions beyond the cell.", "light": "Missed. All 16 energies were too low, by 0.45 eV on average (17%; DD-r²SCAN's missed by 12% and HISS's by 11%) and by up to 1.3 in ZnO, though changes over 0.2 eV within a host all had the right sign. Ten widths in GaN were within 11% on average, but their order was unreliable.", "cross_sections": "Missed badly. 30 of 44 got a value. The 16 that release under three times their relaxation energy were off by a median factor of 10, and by up to 10⁵. The other 14 were off by a median factor of about 6,000, and by up to 10¹⁰ or more, nearly all too low, as were all 7 at attractive centres.", "barriers": "Missed. The cross-sections' own had a value for only 11, which missed by 0.02 eV on average, or as much as their size. Of the 16 classical barriers on the curves, 8 were under 0.1 eV, and the rest were 0.12 to 2.3 eV. So a high barrier or a small cross-section here doesn't show that the real capture is slow."}, "known_error": "A random sample, of 69 levels of 25 defects, was repeated in HSE06 in a cell about twice as large, at one k-point. In gaps over 2 eV the levels moved by 0.3% of the gap on average, the relaxation energies by 1.5% of their mean and the barriers by 5% of theirs. In narrower gaps those were 1.3%, 7% and 27%, the last mostly in a few cases. Cross-sections typically moved under twofold, but at worst by over 10⁵ (in Ge). By the later, fuller set of those repeats, about one in nine distances between the minima, and one in seven Huang–Rhys factors, moved by 10% or more. Searching 26 crossings in all coordinates changed their barriers by about 20% of their mean, and lowered 5 by over 0.1 eV. In a small cell, VASP's HSE06 repeated 172 sums of the two relaxation energies to 0.3% of their mean in the wider gaps, and to 0.5% in the narrower. In one more it ended in another electronic state, and was 55% higher. A barrier that rests on an extended curve is rough. Searching 61 defects again, with three times the random moves, found a lower state at 7 of their 183 stable charges (4%).", "definitions": "Q is the mass-weighted distance along the straight line from the higher charge's minimum (x = 0) to the lower's (x = 1). A charge's relaxation energy is its energy at the other's structure above its own minimum. Its phonon energy is from the cell's curvature along Q about that minimum, and its Huang–Rhys factor counts the phonons in its relaxation. A barrier on the curves is the least classical energy at which the two states meet, with the carrier at its band's edge. Tunnelling or a crossing off the line can make a real activation energy far lower, and a repulsive centre's field adds to it. Marcus's is (released − λ)²/4λ, for the mean relaxation energy λ, where the two are within twofold. A capture is inverted if it releases more than the final charge's relaxation energy. Light's energies are vertical ones, between the level and that band's edge. They're given where they lie in the gap and both charges keep the carrier on the defect, and don't show that it glows. A width is at half height, for a Gaussian. It takes one vibration along the line for all those in the cell, and so is narrower than they would give wherever soft and stiff ones both take part. A cross-section is for direct capture by many phonons alone, into one final structure, and is the coefficient over √(3kT/m), with the density-of-states mass. It leaves out capture through excited or hydrogen-like states, other vibrations, Auger capture and light, so a real one can be far larger. The carrier is taken to be in its band, though many oxides trap holes by themselves. A host's atom between the sites, with an empty site beside it, has sometimes just swung aside by about 1 Å, with its bonds whole. A small v is a vacancy.", "notes_with_values_in_HSE06_unless_they_name_another_method": ["Some of these results are doubtful; see the notes after them."], "band_gap_eV": {"HSE06": 3.14, "DD-r²SCAN": 3.5, "HISS": 3.68, "r²SCAN": 2.61}, "level_above_valence_band_eV": {"HSE06": 1.6, "DD-r²SCAN": 1.56, "HISS": 1.84, "r²SCAN": 1.05}, "distance_between_the_minima_u½Å": {"HSE06": 3.09, "DD-r²SCAN": 2.96, "HISS": 3.07, "r²SCAN": 3.0}, "longest_move_of_an_atom_Å": {"HSE06": 0.46, "DD-r²SCAN": 0.43, "HISS": 0.44, "r²SCAN": 0.46}, "part_of_each_relaxation_energy_from_ions_beyond_the_cell_eV": 0.09, "states": [{"charge": 0, "net_spin_μB": 0, "structure_in_HSE06": "One Be lies 0.66 Å from a 4-fold site of Si, with 1 O at 1.49 Å and 2 C at 1.71 Å. One O lies 0.85 Å from a 4-fold site of Si, with 1 Be at 1.49 Å and 2 C at 1.54 Å. Those two atoms are 1.49 Å apart.", "relaxation_energy_eV": {"HSE06": 1.03, "DD-r²SCAN": 0.94, "HISS": 1.25, "r²SCAN": 0.68}, "phonon_energy_meV": {"HSE06": 58, "DD-r²SCAN": 56, "HISS": 62, "r²SCAN": 51}, "Huang_Rhys_factor": {"HSE06": 17.0, "DD-r²SCAN": 16.0, "HISS": 19.0, "r²SCAN": 12.0}}, {"charge": -1, "net_spin_μB": 1, "structure_in_HSE06": "One Be lies 0.47 Å from a 4-fold site of Si, with 1 O at 1.48 Å and 2 C at 1.75 to 1.76 Å. One O lies between the sites, with 1 C at 1.41 Å and 1 Be at 1.48 Å. Those two atoms are 1.48 Å apart.", "relaxation_is_a_rough_one_from_an_extended_curve_in": "HSE06 and HISS", "relaxation_energy_eV": {"HSE06": 2.25, "DD-r²SCAN": 2.1, "HISS": 2.68, "r²SCAN": 1.85}, "phonon_energy_meV": {"HSE06": 48, "DD-r²SCAN": 51, "HISS": 51, "r²SCAN": 48}, "Huang_Rhys_factor": {"HSE06": 45.0, "DD-r²SCAN": 40.0, "HISS": 51.0, "r²SCAN": 37.0}}], "electron_capture": {"reaction": "Be_Si–O_i(0) + e⁻ → Be_Si–O_i(-1)", "centre": "neutral", "energy_released_eV": {"HSE06": 1.54, "DD-r²SCAN": 1.94, "HISS": 1.84, "r²SCAN": 1.56}, "barrier_rests_on_an_extended_curve_in": "HSE06, DD-r²SCAN, HISS and r²SCAN", "barrier_on_the_curves_eV": {"HSE06": 0.09, "DD-r²SCAN": 0.02, "r²SCAN": 0.04}, "absorbed_light_that_frees_the_carrier_eV": {"HSE06": 2.56, "DD-r²SCAN": 2.88, "HISS": 3.09, "r²SCAN": 2.24}, "direct_multiphonon_cross_section_at_300_K_cm²": {"HSE06": 2.7e-17, "DD-r²SCAN": 2.4e-16, "HISS": 2e-17, "r²SCAN": 1.4e-16}, "its_range_among_the_hybrids_in_decades": 1.1, "in_HSE06": {"coupling_eV_per_u½Å": 0.0074, "coupling_taken_at": "Be_Si–O_i(-1)", "Sommerfeld_factor_at_300_K": 1.0, "coefficient_at_300_K_cm³_per_s": 5.4e-10, "cross_section_cm²": {"150 K": 1.8e-17, "450 K": 3.9e-17}, "its_activation_energy_near_300_K_eV": 0.02}}, "hole_capture": {"reaction": "Be_Si–O_i(-1) + h⁺ → Be_Si–O_i(0)", "centre": "attractive", "energy_released_eV": {"HSE06": 1.6, "DD-r²SCAN": 1.56, "HISS": 1.84, "r²SCAN": 1.05}, "barrier_on_the_curves_eV": {"HSE06": "not found, as the level stops moving", "DD-r²SCAN": "not found, as the level stops moving", "HISS": "not found, as the level stops moving", "r²SCAN": "not found, as the level stops moving"}, "emitted_light_eV": {"HSE06": 0.58, "DD-r²SCAN": 0.62, "HISS": 0.59, "r²SCAN": 0.37}, "its_width_at_0_K_eV": {"HSE06": 0.31, "DD-r²SCAN": 0.31, "HISS": 0.33, "r²SCAN": 0.28}, "no_cross_section": "The curves give none."}, "agreement_between_methods": {"the_level_lies": {"in the gap's upper half": "HSE06 and HISS", "in the gap's lower half": "DD-r²SCAN and r²SCAN"}, "the_electron's_capture_is": {"not inverted": "HSE06, DD-r²SCAN, HISS and r²SCAN"}, "the_hole's_capture_is": {"inverted": "HSE06, DD-r²SCAN, HISS and r²SCAN"}, "range_of_λ_among_the_hybrids_as_percent_of_its_mean": 26}, "atoms_in_HSE06": {"orbital_that_takes_the_carrier": "By Löwdin's projections at x = 0.5 and one k-point, which can make like atoms differ, it has 50% on C1 (mostly p), 16% on O1 (mostly p) and 6% on C2 (mostly p), and 5% on the half of the atoms that is furthest from the defect.", "bonds_and_near_distances_that_change_most_Å_from_0_to_-1": ["C1–O1 1.539 → 2.271", "Si1–O1 2.548 → 2.191", "C1–Si3 2.011 → 1.827", "Si2–C2 2.018 → 1.876", "C2–O1 1.541 → 1.410", "C4–Be1 1.711 → 1.757"], "columns": "atom | place at x = 0, in Å from the defect's middle | move to x = 1, in Å | moments at x = 0 and 1, in μB | Bader charges likewise", "nearest_atoms": ["Be1 | -0.01 -0.56 0.49 | 0.13 0.16 -0.13 | 0.00 0.03 | 1.68 1.68", "O1 | 0.01 0.56 -0.49 | -0.43 -0.03 -0.15 | 0.00 0.12 | -1.21 -1.35", "C1 | 1.46 1.05 -0.61 | 0.34 -0.06 0.05 | 0.00 0.48 | -1.63 -2.30", "C2 | -1.45 1.04 -0.61 | -0.28 0.00 0.00 | 0.00 0.02 | -1.63 -1.61", "C3 | -0.01 -1.97 -0.47 | 0.05 0.03 0.00 | 0.00 0.02 | -2.92 -2.90", "C4 | 0.00 -0.08 2.13 | 0.02 0.03 -0.05 | 0.00 0.01 | -2.92 -2.91", "Si1 | -1.54 0.92 -2.48 | -0.06 0.01 0.03 | 0.00 0.00 | 2.89 2.90", "Si2 | -2.99 -0.03 0.14 | -0.11 0.02 -0.01 | 0.00 0.01 | 2.78 2.84", "Si3 | 2.99 -0.02 0.14 | 0.14 -0.03 0.02 | 0.00 0.06 | 2.78 2.87", "C5 | 4.55 0.89 -0.50 | 0.11 -0.01 0.01 | 0.00 0.04 | -2.82 -2.84"]}, "curves_in_HSE06": {"columns": "x | Q in u½Å | the cell's energy in eV above its own minimum, of Be_Si–O_i(0) | of Be_Si–O_i(-1). Brackets mark a point that the curve leaves out, as one charge's electrons are changing their state there or before it, and a dash one that wasn't obtained.", "points": ["-0.58 | -1.78 | 2.659 | –", "-0.46 | -1.42 | 1.445 | –", "-0.33 | -1.01 | 0.617 | –", "-0.26 | -0.81 | 0.358 | (2.292)", "0.00 | 0.00 | 0.000 | (1.884)", "0.25 | 0.77 | 0.157 | 1.351", "0.50 | 1.55 | 0.431 | 0.647", "0.75 | 2.32 | 0.682 | 0.165", "1.00 | 3.09 | 0.940 | 0.000", "1.23 | 3.80 | 1.293 | 0.144", "1.47 | 4.54 | 1.873 | 0.605", "1.71 | 5.29 | 2.742 | 1.405", "1.96 | 6.07 | 3.983 | 2.603"]}, "host_crystal": {"primitive_cell_Å": ["3.0779 0.0000 0.0000", "-1.5390 2.6655 0.0000", "0.0000 0.0000 10.0772"], "supercell_matrix": [[0, 4, 0], [2, -1, -1], [-5, -2, 0]], "nearest_image_Å": 12.3, "means_over_directions_in_r²SCAN": {"optical_permittivity": 6.64, "static_permittivity": 10.0, "mean_longitudinal_optical_phonon_meV": 121}, "masses_of_one_band_and_valley_in_HSE06": {"electron": {"density_of_states": 0.35, "harmonic_mean": 0.34}, "hole": {"density_of_states": 1.6, "harmonic_mean": 0.68}}}, "notes_on_the_results": {"notes_with_values_in_HSE06_unless_they_name_another_method": ["This Be_Si–O_i(-1) lies 0.22 eV above the lowest that was found at that charge, which lies on the quasi-cubic site of Si. The level between the two charges' lowest states, which needs a change of site, is at 1.38 eV from the valence band's edge.", "In HSE06, DD-r²SCAN, HISS and r²SCAN the level stops moving along the line before it reaches the valence band. An excited state, which an extended curve may follow, or other motions could still take it there, so this doesn't show that holes are captured slowly.", "In DD-r²SCAN and r²SCAN the carrier changes its orbital on the defect between the minima. The curves keep to one orbital, so barriers beyond that change are less sure."]}, "run_times": ["HSE06 relaxation and search for lower electronic states in our DFT code, 4 runs (161 atoms): 25 to 43 s each on one H100.", "HSE06 in our DFT code: both charges' relaxations, the points of both curves, and the searches for lower electronic states (161 atoms): 222 s on one H100.", "HSE06 relaxation of the perfect supercell, and band edges in the primitive cell, in our DFT code (160 atoms): 17 s on one H200.", "HSE06 electron–phonon couplings with the band edges in our DFT code (161 atoms): 199 s on one H100.", "DD-r²SCAN in our DFT code: both charges' relaxations, the points of both curves, and the searches for lower electronic states (161 atoms): 302 s on one H100.", "DD-r²SCAN relaxation of the perfect supercell, and band edges in the primitive cell, in our DFT code (160 atoms): 22 s on one H200.", "HISS in our DFT code: both charges' relaxations, the points of both curves, and the searches for lower electronic states (161 atoms): 321 s on one H100.", "HISS relaxation of the perfect supercell, and band edges in the primitive cell, in our DFT code (160 atoms): 24 s on one H200.", "r²SCAN in our DFT code: both charges' relaxations, the points of both curves, and the searches for lower electronic states (161 atoms): 1,341 s on 32 vCPUs (AMD EPYC 9755).", "r²SCAN relaxation of the perfect supercell, and band edges in the primitive cell, in our DFT code (160 atoms): 27 s on 32 vCPUs (AMD EPYC)."]}